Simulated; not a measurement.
{"formula": "FeCrV4O12", "space_group": "C2", "property": "band gap", "method": {"name": "HSE06, without phonons or spin–orbit coupling", "program": "dft", "known_error": "In our tests on 44 magnetic insulators of 3d metals, HSE06 missed the measured gap, mostly an edge of absorption, by 0.7 eV on average, and was usually too wide."}, "notes": ["The least direct gap is taken within one spin.", "HSE06's band edges were sought on its k-mesh, at points where the ground state's bands lie at or near their edges, and where its own levels pointed to a narrower gap. So a place that symmetry doesn't fix is usually taken from those bands, and is only rough.", "HSE06 can hold up moments and open a false gap in a compound that is really a metal, as many with one d electron or a mixed valence are.", "Coordinates of k are in the reciprocal axes of the conventional cell.", "The remaining notes are on the crystal's structure and ground state.", "r²SCAN+U can choose the wrong magnetic order, or give one to a crystal that really has none."], "structure": {"cell": {"a": 10.23, "b": 8.988, "c": 5.461, "beta": 110.12}, "sites": [["Fe", "2a", 0, 0.0018, 0], ["Cr", "2b", 0, 0.8339, 0.5], ["V", "4c", 0.2111, 0.3166, 0.0348], ["V", "4c", 0.2175, 0.5263, 0.561], ["O", "4c", 0.0998, 0.9878, 0.3859], ["O", "4c", 0.11, 0.8381, 0.8782], ["O", "4c", 0.1316, 0.6852, 0.4602], ["O", "4c", 0.1418, 0.3863, 0.7278], ["O", "4c", 0.1571, 0.4182, 0.2394], ["O", "4c", 0.1686, 0.1288, 0.0572]], "relaxed_in": "r²SCAN+U (U = 2.5 eV on Fe, 1 eV on Cr and 1 eV on V)", "starting_structure": "a calculated one from the Alexandria database"}, "values": {"band_gap_eV": 2.41, "gap_type": "indirect, but nearly direct", "valence_top_at": "zone-boundary point k = (1, 0, 0)", "conduction_bottom_at": "near k = (0.53, 0, 0.11)", "least_direct_gap_eV": 2.42, "least_direct_gap_at": "near k = (0.53, 0, 0.11)", "sizes_of_the_largest_moments_within_atomic_spheres_μB": {"Fe": 4.03, "Cr": 2.4, "V": 0.72, "O": 0.13}}, "ground_state": {"method": "r²SCAN+U", "program": "dft", "energy_above_hull_meV_per_atom": 48, "band_gap_eV": 1.15, "magnetic_order": "ferrimagnetic"}, "notes_on_the_results": {"notes": ["At their nearest, the two edges' k-points lie 0.29 Å⁻¹ apart.", "Both edges belong to the spin of the negative moments."]}, "run_times": {"this_property": ["HSE06 single point with band energies (18 atoms, 36 k-points, bands at 6 k-points, spin-polarised): 2.2 min on 16 vCPUs (AMD EPYC)."]}}